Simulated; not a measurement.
{"step": "SiH3CH3* → CH3* + SiH3*", "covered_by": "iPr-amd*, 2 in the cell, or 1.3 a nm²", "abbreviations": {"iPr-amd": "N,N'-diisopropylacetamidinate, C8H17N2"}, "face": "CoSi₂(111)", "about": "Part of a network of reactions for the thermal atomic layer deposition of CoSi2 on itself. The slab was cut from the crystal at rev-vdW-DF2's lattice (a = 5.349 Å), and is 10.7 Å thick, with its lowest 50% of atoms held and Si outermost. In rev-vdW-DF2 it had the lowest surface energy of 18 endings of 9 low-index faces that aren't polar, each in its smallest cell, at chemical potentials midway between those of the film's equilibria with its two neighbouring solids. In rev-vdW-DF2's tests of this slab with Cl, CO and an adatom, a finer k-mesh than the energies' moved an energy of adsorption by up to 0.02 eV (1.6%), a wider cell (where the site was the same) by 0.01 eV (1.2%), and more held layers by 0.09 eV (7.5%), where the percentages are of those energies' mean size.", "method": "Plane-wave PAW DFT in our DFT code. rev-vdW-DF2 made the structures and vibrations, from starts that learned potentials proposed, and r²SCAN+rVV10, optB88-vdW and RPBE are single points on those structures. optB88-vdW is close kin to rev-vdW-DF2, so their agreement shows little. RPBE has no dispersion, so it binds large fragments too weakly, to the slab and to each other. A star marks what is adsorbed. Energies are electronic, with no zero-point energy unless they say so. PET-MAD ran with D3 dispersion. The slab is Co48Si96, with its lowest 72 atoms held, in a cell of 1.49 nm² by 30 Å, with a dipole correction. Its k-mesh is 2×2 shifted for structures and 3×3 shifted for energies, which are extrapolated from a Gaussian smearing of 0.2 eV. Each energy had a search for lower electronic states. rev-vdW-DF2's also tested for a magnet, and the other methods have spin only where it found one. In a bond or a structure the slab's atoms are marked (s) and the layer's (l), and z is from the slab's highest atom under the layer alone. Atoms count as bonded within 1.22 times the sum of their covalent radii plus 0.1 Å, and hollows of different stacking aren't told apart. Wavenumbers are with the slab held still, so by the reduced mass the stretch of a bond to one of its atoms is too low, by up to about half where that atom is much the lighter. The layer is held still too, so the stretch of a heavy atom's bond to one of its light atoms can be several times too low. The layer's copies are spectators, and whatever the equation names is added to them. Every structure has that same count, which stay whole on the slab but are arranged anew, and its energy is taken against the layer alone, as its own search arranged it, which needn't be the lowest way. What is added can squeeze the spectators into the rest of a small cell, which can cost more than on a wide face at this coverage. Only a metal atom that is added, bare or in a complex, may bond to spectators, and not if one of its ligands is their like. Any other bond to one counts as another species, and so as another step. Whether such a layer would form, or last at a process's temperature, isn't tested here. Each reactant and product is at its lowest found, in a cell of its own with the whole layer. But SiH3CH3* was sought by landing the free molecule, so a lower form may lie behind a barrier. A path may pass through such a form, and the values still count from the given one.", "the_layer_alone_in_rev-vdW-DF2": {"copies_by_their_bonds": {"N to 1 Co; N to 1 Si": 2}}, "search": "The learned potential PET-MAD began 18 scans and 40 guesses with the bonds half made, tried tops in 112 further arrangements of the spectators, and refined the lowest. DFT tried 1 of its lowest paths, and a lower one may exist. Moves between sites, of the spectators too, are taken to be faster than the step.", "known_errors": ["Against 15 barriers of small molecules on Ru, Rh, Ir and NiAl, derived from measurements (three are those of functionals that match molecular beams, one of them RPBE), the mean absolute error was 0.41 eV (46% of the mean size) in rev-vdW-DF2, 0.50 (55%) in r²SCAN+rVV10, 0.35 (39%) in optB88-vdW and 0.16 (18%) in RPBE. On average rev-vdW-DF2 put the 7 from the gas 0.56 eV (77%) too low, the 5 splittings on the surface 0.29 eV (31%) too low and the 3 recombinations 0.28 eV (22%) too high. In rev-vdW-DF2, 29 differences between them of over 0.2 eV (0.87 on average) were 58% off, and 86% had the right sign. So rev-vdW-DF2 missed our pass mark (0.2 eV and 25%, with differences under 50% off and 85% right in sign). RPBE met it. Trends between faces are barely tested. No measured case had a halogen, a precursor or a large ligand, or was on Mo or a silicide.", "That check is of clean faces. Among spectators only two values were checked, water's binding among O on Ru and CO's barrier to burning among O on Rh (with 0.44 of a layer, against the measured 0.5), and the mean absolute error was 0.18 eV (20% of the mean size) in rev-vdW-DF2, 0.33 (37%) in r²SCAN+rVV10, 0.18 (21%) in optB88-vdW and 0.27 (30%) in RPBE. These are too few for a pass.", "A lower arrangement may exist. A fragment that is no step's reactant has seldom had such a start.", "Of 161 random states and tops on covered faces, a search twice as long from another seed found one lower by over 0.1 eV for 29 (18%), by 1.12 eV at most, and only a higher one for 25. It found one for 1 of the 2 that had none.", "In 14 random cases with no spin in the narrower cells, VASP's r²SCAN+rVV10 gave the saddles' heights over their two ends within 0.008 eV of this program's on average (1.0% of their mean size), and 0.04 eV at worst."], "outcome": "The top is a saddle that was converged on DFT's forces, with a negative curvature along its mode. DFT relaxations from its two sides gave the structures before and after it. Those could stop at 0.05 eV/Å, so either may be a shelf and no true minimum.", "top_above_the_reactants_eV": {"covered": {"rev-vdW-DF2": 1.78, "r²SCAN+rVV10": 1.69, "optB88-vdW": 1.94, "RPBE": 2.83, "range": "1.14 eV, 55% of their mean size (0.25 eV without RPBE)"}, "clean": {"rev-vdW-DF2": 1.71, "r²SCAN+rVV10": 1.65, "optB88-vdW": 1.8, "RPBE": 1.96}}, "top_above_the_free_molecule_eV": {"covered": {"rev-vdW-DF2": 1.51, "r²SCAN+rVV10": 1.43, "optB88-vdW": 1.56, "RPBE": 3.0, "range": "1.57 eV, 84% of their mean size (0.13 eV without RPBE)", "signs": "agree"}, "clean": {"rev-vdW-DF2": 1.43, "r²SCAN+rVV10": 1.37, "optB88-vdW": 1.46, "RPBE": 2.1}}, "top_above_the_products_eV": {"covered": {"rev-vdW-DF2": 2.27, "r²SCAN+rVV10": 2.48, "optB88-vdW": 2.28, "RPBE": 2.66, "range": "0.39 eV, 16% of their mean size (0.21 eV without RPBE)"}, "clean": {"rev-vdW-DF2": 2.44, "r²SCAN+rVV10": 2.64, "optB88-vdW": 2.41, "RPBE": 2.41}}, "reaction_energy_eV": {"covered": {"rev-vdW-DF2": -0.49, "r²SCAN+rVV10": -0.79, "optB88-vdW": -0.34, "RPBE": 0.17, "range": "0.96 eV, 215% of their mean size (0.45 eV without RPBE)", "signs": "differ, but only by RPBE's"}, "clean": {"rev-vdW-DF2": -0.74, "r²SCAN+rVV10": -0.99, "optB88-vdW": -0.61, "RPBE": -0.44}}, "rise_of_the_top_from_the_clean_face_eV": {"rev-vdW-DF2": 0.08, "r²SCAN+rVV10": 0.06, "optB88-vdW": 0.1, "RPBE": 0.9, "range": "0.84 eV, 295% of their mean size (0.04 eV without RPBE)", "signs": "agree"}, "rates": {"about": "By transition-state theory, at kT/h over the highest in free energy of the top and the two sides, with no tunnelling, diffusion or count of equivalent paths. Where two fragments meet, a constant is per site, and is to be multiplied by both coverages. The adsorbate's atoms vibrate harmonically on a rigid slab, with imaginary modes and those under 50 cm⁻¹ raised to that, which understates the entropy of what is loosely bound. They leave out the layer's own vibrations and the entropy of its arrangements.", "°C": [200, 300, 400], "forward": {"rev-vdW-DF2_zero_point_change_to_the_top_eV": -0.03, "rev-vdW-DF2_prefactor_over_the_top_at_300_°C_per_s": "3.0e+10", "log10_rate_constant_per_s": {"rev-vdW-DF2": [-8.1, -4.9, -2.6], "r²SCAN+rVV10": [-7.1, -4.1, -1.9], "optB88-vdW": [-9.8, -6.3, -3.8], "RPBE": [-19.3, -14.2, -10.5], "range": [12.2, 10.1, 8.6], "range_without_RPBE": [2.7, 2.2, 1.9]}}, "backward": {"rev-vdW-DF2_zero_point_change_to_the_top_eV": 0.01, "rev-vdW-DF2_prefactor_over_the_top_at_300_°C_per_s": "6.4e+12", "log10_rate_constant_per_s": {"rev-vdW-DF2": [-11.4, -7.2, -4.2], "r²SCAN+rVV10": [-13.7, -9.1, -5.8], "optB88-vdW": [-11.6, -7.3, -4.3], "RPBE": [-15.7, -10.7, -7.2], "range": [4.3, 3.5, 3.0], "range_without_RPBE": [2.3, 1.9, 1.6]}}, "from_the_gas": {"about": "Of an ideal gas that is trapped at every collision, and then either leaves or takes this step, on 15 sites a nm². It assumes a free way to where the path begins, which may be a ready hole in the layer, so the real chance may be orders of magnitude lower.", "collisions_per_site_and_s_at_10_Pa": [12000.0, 11000.0, 10000.0], "log10_chance_per_collision_if_the_way_in_is_free": {"rev-vdW-DF2": [-20.3, -17.4, -15.3], "r²SCAN+rVV10": [-19.4, -16.7, -14.7], "optB88-vdW": [-20.8, -17.8, -15.7], "RPBE": [-36.2, -30.5, -26.5], "range": [16.8, 13.8, 11.8], "range_without_RPBE": [1.4, 1.1, 1.0]}}}, "in_rev-vdW-DF2": {"apart": {"SiH3CH3*": "it lies clear of the slab", "CH3*": "C to 1 Si", "SiH3*": "Si to 1 Co and 1 Si; H to 1 Si"}, "along_the_path": {"before": {"eV_against_the_top_on_the_structures_mesh": -1.69, "parting_C1–Si5_Å": 1.87, "bonded": "it lies clear of the slab"}, "top": {"eV_against_the_top_on_the_structures_mesh": 0.0, "parting_C1–Si5_Å": 2.3, "bonded": "C to 1 Si; Si to 1 Si"}, "after": {"eV_against_the_top_on_the_structures_mesh": -1.2, "parting_C1–Si5_Å": 3.32, "bonded": "C to 1 Co; Si to 1 Si"}}, "at_the_top": {"bonds_to_the_slab_Å": {"C1–Si(s)": [2.27], "Si5–Si(s)": [2.4]}, "own_bonds_Å": {"C1–H2": 1.1, "C1–H3": 1.09, "C1–H4": 1.09, "C1–Si5": 2.3, "Si5–H6": 1.5, "Si5–H7": 1.52, "Si5–H8": 1.51}, "bader_charge_e": -0.3, "bader_charges_e": {"C1": -0.5, "H2": 0.01, "H3": 0.03, "H4": 0.03, "Si5": 2.12, "H6": -0.67, "H7": -0.64, "H8": -0.67}, "work_function_eV": {"the_layer_alone": 3.42, "with_it": 3.19}, "wavenumbers_cm-1": "255i 77 126 146 215 244 301 426 580 610 660 687 838 946 954 1133 1361 1370 1901 2055 2061 2928 3034 3094", "to_the_nearest_spectators_Å": ["H4–H(l) 2.21", "H3–H(l) 2.22"], "structure_Å": "C1 0.00 0.00 2.17; H2 0.16 -0.31 3.22; H3 0.48 0.97 2.01; H4 -1.08 0.07 1.99; Si5 1.18 -1.98 2.12; H6 0.09 -2.53 3.00; H7 1.92 -3.21 1.62; H8 2.18 -1.27 3.00; Si(s) 0.49 -0.83 0.12; H(l) -2.94 -1.09 2.26; H(l) 2.43 2.01 2.26"}}, "notes": ["Some of the clean face's values are from a cell of another width.", "The two faces' tops are bound in unlike ways, so their difference includes a change of path.", "In RPBE the reactant lies above the free molecule at this structure, so barriers and rates from that state mean little there."], "run_times": ["a search for a fragment's layers with the learned potential PET-MAD (279 atoms): 5,493 s on 16 vCPUs (AMD EPYC).", "anneals by molecular dynamics, and relaxations with a learned potential, and not DFT (198 atoms): 154 s on one shared H100.", "relaxations with a learned potential, and not DFT (198 atoms): 2 s on one shared H100.", "rev-vdW-DF2 relaxation of a slab in our DFT code, 4 runs (198 atoms): 214 to 551 s each on 16 vCPUs (AMD EPYC).", "rev-vdW-DF2 single point on a slab in our DFT code, with a search for lower electronic states, 3 runs (198 atoms): 85 to 1,160 s each on 16 vCPUs (AMD EPYC).", "a search for a fragment's poses with the learned potential PET-MAD (152 atoms): 346 s on 16 vCPUs (Intel Xeon).", "a search for a step's saddles with the learned potential PET-MAD, 2 runs (152 to 206 atoms): 3,163 to 8,508 s each on 16 vCPUs (AMD EPYC).", "a search for a fragment's poses among spectators with the learned potential PET-MAD (206 atoms): 924 s on 16 vCPUs (Intel Xeon).", "rev-vdW-DF2 search for a saddle and its ends in our DFT code, with the learned potential PET-MAD choosing the steps (206 atoms): 1,454 s on 16 vCPUs (Intel Xeon).", "r²SCAN+rVV10 single point on a slab in our DFT code, with a search for lower electronic states (198 atoms): 479 s on 16 vCPUs (Intel Xeon).", "optB88-vdW single point on a slab in our DFT code, with a search for lower electronic states (198 atoms): 148 s on 16 vCPUs (AMD EPYC).", "RPBE single point on a slab in our DFT code, with a search for lower electronic states (198 atoms): 284 s on 16 vCPUs (Intel Xeon).", "rev-vdW-DF2 single point on a slab in our DFT code, with a search for lower electronic states (206 atoms): 348 s on 32 vCPUs (AMD EPYC).", "r²SCAN+rVV10 single point on a slab in our DFT code, with a search for lower electronic states (206 atoms): 188 s on 32 vCPUs (AMD EPYC).", "optB88-vdW single point on a slab in our DFT code, with a search for lower electronic states (206 atoms): 83 s on 32 vCPUs (AMD EPYC).", "RPBE single point on a slab in our DFT code, with a search for lower electronic states (206 atoms): 54 s on 32 vCPUs (AMD EPYC).", "rev-vdW-DF2 force constants of an adsorbate by finite differences in our DFT code, 2 runs (206 atoms): 679 to 863 s each on 16 vCPUs (AMD EPYC)."]}